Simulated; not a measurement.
{"formula": "Cu2CdGeS4", "space_group": "Pmn2_1", "property": "spin–orbit splittings at the band edges", "method": {"name": "r²SCAN with spin–orbit coupling", "program": "dft", "known_error": "In our tests on 11 semiconductors with no atom heavier than tellurium, r²SCAN's split-off energies were typically 5% under the measured ones (in Carrier and Wei, arXiv:cond-mat/0403409), while its gaps are usually too narrow, and its spin splittings have had only one test against measurement (Sakano et al., arXiv:1205.3005)."}, "notes": ["The bands, and so the gap, were made self-consistent with spin–orbit coupling, with no atom moved.", "The remaining notes are on the crystal's structure and ground state.", "r²SCAN puts Cu's and Ag's filled d levels too high, so such a compound's gap is typically 0.6 to 1.1 eV too narrow, and can close."], "values": {"r²SCAN_gap_without_the_coupling_eV": 0.81, "r²SCAN_gap_with_the_coupling_eV": 0.8, "valence_top_at": "Γ", "conduction_bottom_at": "Γ", "valence_spin_splitting_meV": 1, "valence_spin_splitting_coefficient_α_eV_Å": "under 0.05", "conduction_spin_splitting_meV": 0, "conduction_spin_splitting_coefficient_α_eV_Å": "under 0.05"}, "measured": ["The measured band gap is 2.05 eV, at 290 K, by optical absorption, on a single crystal, taken here to be of the form with space group Pmn2_1 (quoted by Berarma et al., Semiconductor Science and Technology, 2016).", "A measured gap includes the effects of vibrations and of spin–orbit coupling, which usually narrow it, and an optical one is lower again by the exciton's binding. Where the gap is indirect, a value that isn't said to be direct or indirect may be the lowest direct gap.", "Measured: band gap 2.05 eV (orthorhombic).", "Measured: band gap 2.04 eV (powder, external quantum efficiency edge)."], "structure": {"cell": {"a": 7.698, "b": 6.536, "c": 6.294}, "sites": [["Cu", "4b", 0.2492, 0.172, 0], ["Cd", "2a", 0, 0.3423, 0.4983], ["Ge", "2a", 0, 0.6776, 0.9958], ["S", "2a", 0, 0.3451, 0.9027], ["S", "2a", 0, 0.7047, 0.3523], ["S", "4b", 0.2304, 0.8449, 0.8629]], "relaxed_in": "r²SCAN", "starting_structure": "a measured one from the Crystallography Open Database"}, "ground_state": {"method": "r²SCAN", "program": "dft", "energy_above_hull_meV_per_atom": 0, "magnetic_order": "none"}, "notes_on_the_results": {"notes": ["Without the coupling, neither edge is a threefold level that lies clear of the other bands, so no split-off energy is given.", "Spins at the valence edge: the band's two branches lie within 1 meV of each other. Near Γ they have no splitting that is linear in k, or one with a coefficient under 0.05 eV Å.", "Spins at the conduction edge: the band's two branches lie within 1 meV of each other. Near Γ they have no splitting that is linear in k, or one with a coefficient under 0.05 eV Å."]}, "run_times": {"this_property": ["r²SCAN+SOC single point with band energies (16 atoms, 48 k-points, with a search for the band edges): 11 min on 16 vCPUs (AMD EPYC)."]}}